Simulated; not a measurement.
{"formula": "NbRu", "space_group": "P4/mmm", "property": "surface energy and work function", "of": {"face": "(1 0 0)", "termination": "half a plane of Ru, with Nb at 1.53 Å beneath it as cut"}, "method": {"name": "r²SCAN on a slab", "program": "dft", "known_error": "In our r²SCAN tests, work functions were 0.2 eV too low on average and up to 0.7 (37 faces of 16 crystals), and five elements' mean surface energies within 21% of measurement; compounds' are untested."}, "notes": ["The surface stress is rough: in our test on one face of a metal, it went from 0.8 to 1.9 N/m with the mesh and the thickness.", "The cut leaves half of one plane on each side, and a face that ends in a whole plane can have very different values.", "The cut breaks 38.7 Nb–Ru (2.74 Å), 19.3 Ru–Ru (3.05 Å) and 9.7 Nb–Nb (3.05 Å) bonds per nm², for the two new faces together.", "The slab is bare and stoichiometric. A learned potential (PET-OMat) chose its cut and starting positions, from which r²SCAN relaxed it, with its middle held. A reconstruction may have been missed, and no other thickness was tried.", "The remaining notes are on the crystal's structure and ground state.", "A real form can lie above another if it is made at high pressure or temperature. DFT can also misrank two forms, as r²SCAN puts rutile above anatase, and hcp Co above bcc."], "caution": "The crystal's structure or ground state is in some doubt; see the notes after the results.", "values": {"surface_energy_J_per_m2": 2.5, "work_function_eV": 3.97, "tensile_surface_stress_averaged_over_directions_N_per_m": 3.6, "outer_atoms_move_out_from_slab_middle_A": {"Ru": -0.33}}, "structure": {"cell": {"a": 3.051, "c": 3.39}, "sites": [["Nb", "1a", 0, 0, 0], ["Ru", "1d", 0.5, 0.5, 0.5]], "relaxed_in": "r²SCAN", "starting_structure": "a calculated one from the Materials Project", "slab": {"atoms": 20, "thickness_A": 15.3, "surface_cell": {"a": 4.56, "b": 4.56, "gamma": 84.0}}}, "ground_state": {"method": "r²SCAN", "program": "dft", "energy_above_hull_meV_per_atom": 80, "magnetic_order": "none"}, "notes_on_the_results": {"notes": ["Another cut of this face gives 2.6 J/m², as the mean of its two sides.", "The remaining notes are on the crystal's structure and ground state.", "The crystal lies 80 meV per atom above another structure of this formula, one built by analogy with a form of Nb₅VRu₆, in space group Immm."]}, "run_times": {"this_property": ["The learned potential PET-OMat, screening and relaxations of candidate slabs, 3 runs (at most 112 atoms): from 27 s (1 face) to 70 s (12 faces) on 16 vCPUs (Intel Xeon), summing to 2.1 min.", "r²SCAN relaxation in a fixed cell, 5 runs (cell with vacuum): from 19 s (10 atoms, 144 k-points, 4 steps) to 1.8 min (14 atoms, 96 k-points, 10 steps) on 16 vCPUs, summing to 6.2 min.", "r²SCAN single point, 3 runs (cell with vacuum): from 11 s (20 atoms, 169 k-points) to 35 s (20 atoms, 144 k-points) on 16 vCPUs (AMD EPYC), summing to 75 s.", "r²SCAN single point, 7 runs: from 5 s (2 atoms, 6,480 k-points) to 60 s (10 atoms, 288 k-points, cell with vacuum) on 4 vCPUs (AMD EPYC), summing to 2.3 min.", "Together these used 2.7 vCPU-hours.", "These runs were for 5 cuts of its faces together."]}}